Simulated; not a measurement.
{"formula": "La2Ir5Si4", "space_group": "Fmmm", "property": "relaxed structure and formation energy", "method": {"name": "r²SCAN", "program": "our DFT code", "known_error": "On alloys and other crystals with few anions or none in our tests, it missed measured formation enthalpies by 0.05 eV per atom and volumes by 1.5% on average. Its competing phases and elements may have used any of our builds. Put on one zero, their energies agreed within 0.13 meV per atom in nine of ten, but about one magnetic run in fifty ended in another state."}, "notes": ["A learned potential took the relaxation's first steps, and DFT finished it. No distortion of lower symmetry was looked for, except any that an order of spins or orbitals brings, so the crystal may be unstable against one.", "The values with spin–orbit coupling rest on a further run, with no atom moved. All the others leave it out. In our tests on six compounds, our DFT code and VASP differed by 0.01 eV per atom on average in the coupling's effect on the formation energy.", "The hull is built from a list of measured and predicted phases of these elements, in the same method. Most of those were relaxed by a learned potential and then loosely by DFT, which in a few left the potential's cell as it was.", "In our tests the cohesive energies of 22 transition metals missed by 0.4 eV per atom on average, and a compound carries its elements' errors in proportion.", "The states at the Fermi level are averaged over about 0.1 eV.", "A label such as Ir1 counts that element's sites, in the structure's order.", "The formation energy is relative to double hcp La, fcc Ir and diamond Si.", "Our list of phases has no other structure of this formula, so none was compared."], "structure": {"cell": {"a": 5.656, "b": 9.888, "c": 14.053}, "sites": [["La", "8i", 0, 0, 0.37], ["Ir", "4a", 0, 0, 0], ["Ir", "8e", 0.25, 0.25, 0], ["Ir", "8f", 0.25, 0.25, 0.25], ["Si", "16m", 0, 0.1608, 0.129]], "relaxed_in": "r²SCAN", "before_relaxation": {"source": "a calculated one from the Alexandria database", "space_group": "Fmmm", "cell": {"a": 5.686, "b": 9.885, "c": 14.137}, "sites": [["La", "8i", 0, 0, 0.3705], ["Ir", "4a", 0, 0, 0], ["Ir", "8e", 0.25, 0.25, 0], ["Ir", "8f", 0.25, 0.25, 0.25], ["Si", "16m", 0, 0.1582, 0.1299]]}}, "values": {"formation_energy_eV_per_atom": -0.987, "energy_above_hull_meV_per_atom": 89, "cohesive_energy_eV_per_atom": 6.64, "band_gap_eV": 0.0, "states_at_fermi_level_per_eV_per_atom": 0.44, "unenhanced_sommerfeld_coefficient_mJ_per_K2_per_mol_of_atoms": 1.03, "density_g_per_cm3": 11.42, "volume_Å3_per_atom": 17.86, "magnetic_order": "none", "formation_energy_with_spin_orbit_eV_per_atom": -0.968, "band_gap_with_spin_orbit_eV": 0.0, "states_at_fermi_level_with_spin_orbit_per_eV_per_atom": 0.44, "dimensions_of_bonding": 3, "is_polar": false, "nearest_neighbours_Å": {"Ir–Si": 2.38, "La–Si": 3.24}, "neighbours": {"La": "8 Si (4 at 3.24, 2 at 3.35 and 2 at 3.74 Å), 10 Ir (4 at 3.31, 2 at 3.37 and 4 at 3.38 Å) and 1 La at 3.65 Å", "Ir1": "4 Si at 2.41 Å, 4 Ir at 2.85 Å and 4 La at 3.37 Å", "Ir2": "4 Si at 2.46 Å, 4 Ir (2 at 2.83 and 2 at 2.85 Å) and 4 La at 3.38 Å", "Ir3": "4 Si at 2.38 Å, 2 Ir at 2.83 Å and 4 La at 3.31 Å", "Si": "5 Ir (2 at 2.38, 1 at 2.41 and 2 at 2.46 Å), 4 Si (1 at 3.18, 2 at 3.33 and 1 at 3.62 Å) and 4 La (2 at 3.24, 1 at 3.35 and 1 at 3.74 Å)"}, "lowest_mixture_of_other_formulas": [{"formula": "LaIr3Si2", "space_group": "Imma", "share_of_atoms": 0.545, "formation_energy_eV_per_atom": -1.035, "structure_is_by_analogy": true}, {"formula": "LaIr2Si2", "space_group": "I4/mmm", "share_of_atoms": 0.455, "formation_energy_eV_per_atom": -1.125, "structure_is_from": "the Materials Project"}], "energy_above_that_mixture_meV_per_atom": 89}, "notes_on_the_results": {"notes": ["No lower state came from starting with parallel or opposed spins."]}, "run_times": {"relaxation_and_ground_state": ["The learned potential PET-MAD, first guess at the structure, which DFT may not use (11 atoms): 9 s on 4 vCPUs (AMD EPYC).", "Our DFT code, r²SCAN single point, 7 runs (11 atoms): from 11 s (160 k-points, spin-polarised, light settings) to 53 s (480 k-points) on 4 vCPUs, summing to 3.2 min.", "Our DFT code, r²SCAN single point, 4 runs (22 atoms, 80 k-points, spin-polarised, light settings): 15 to 24 s each on 16 vCPUs, summing to 79 s.", "Our DFT code, r²SCAN relaxation, 2 runs (11 atoms): 9 s (240 k-points, 6 steps) and 10 s (480 k-points, 5 steps) on 16 vCPUs (AMD EPYC).", "Our DFT code, r²SCAN single point with band energies (11 atoms, 240 k-points, bands at 195 k-points): 10 s on 16 vCPUs (AMD EPYC).", "Our DFT code, r²SCAN single point with density of states (11 atoms, 5×5×5 k-mesh, 10×10×10 k-mesh for the density of states): 10 s on 16 vCPUs (Intel Xeon).", "Our DFT code, r²SCAN+SOC single point with density of states (11 atoms, 5×5×5 k-mesh, 10×10×10 k-mesh for the density of states): 37 s on 16 vCPUs (Intel Xeon).", "Together these used 55 vCPU-minutes."]}}